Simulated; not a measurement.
{"formula": "Cr2B", "space_group": "I4/mcm", "property": "electric field gradients and quadrupole couplings", "method": {"name": "r²SCAN", "program": "dft", "known_error": "In our tests on 74 crystals, 83 quadrupole couplings of various elements lay typically 10% from the measured ones, and within 25% four times in five, though small ones can be far off."}, "notes": ["The gradients are for atoms at rest. Vzz is the tensor's principal value of largest size. A coupling is the size of eQVzz/h, for the isotope's tabulated quadrupole moment Q (Stone, IAEA, INDC(NDS)-0833, 2021).", "The remaining notes are on the crystal's structure and ground state.", "A real form can lie above another if it is made at high pressure or temperature. DFT can also misrank two forms, as r²SCAN puts rutile above anatase, and hcp Co above bcc.", "r²SCAN puts the magnetic metals Cr, Fe and Co too low in energy beside many of their compounds, so one that has been made can seem unstable, most of all where that element is among its competing phases."], "caution": "Some of these results are doubtful; see the notes after them.", "values": {"sites": {"Cr": {"Vzz_1e21_V_per_m2": 1.59, "asymmetry": 0.12, "isotope": "53Cr", "quadrupole_coupling_size_MHz": 5.77, "highest_NQR_line_MHz": 2.89}, "B": {"Vzz_1e21_V_per_m2": 1.12, "asymmetry": 0.0, "Vzz_axis": "along c (towards a neighbouring B)", "isotope": "11B", "quadrupole_coupling_size_MHz": 1.1, "highest_NQR_line_MHz": 0.55}}}, "structure": {"cell": {"a": 5.108, "c": 4.245}, "sites": [["Cr", "8h", 0.1659, 0.6659, 0], ["B", "4a", 0, 0, 0.25]], "relaxed_in": "r²SCAN", "starting_structure": "a measured one from the Crystallography Open Database"}, "ground_state": {"method": "r²SCAN", "program": "dft", "energy_above_hull_meV_per_atom": 66, "magnetic_order": "none"}, "notes_on_the_results": {"notes": ["By Löwdin's projections, B's p orbital along the axis of Vzz holds 0.75 electrons, and the two across it 0.98 each on average. These counts move charge from anions to cations, so they compare only between sites with like neighbours, and to about 0.03 electron. They can explain a change of tens of percent in a gradient, but no smaller one.", "At Cr, a coarser mesh of k-points may change the gradient by up to a quarter, or by 0.04 × 10²¹ V/m² where it is small.", "The remaining notes are on the crystal's structure and ground state.", "Another structure of this formula, one from the Materials Project in space group Fddd, lies 7 meV per atom below the crystal."]}, "run_times": {"this_property": ["r²SCAN single point with electric field gradients (6 atoms, 20×20×20 k-mesh): 9 s on 16 vCPUs (AMD EPYC).", "r²SCAN single point with electric field gradients (6 atoms, 15×15×15 k-mesh): 7 s on 4 vCPUs (AMD EPYC).", "r²SCAN single point (6 atoms, 12×12×12 k-mesh): 6 s on 4 vCPUs (AMD EPYC).", "Together these used 3.3 vCPU-minutes."]}}